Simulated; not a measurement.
{"formula": "Na2Hf(OH)6", "space_group": "R-3", "property": "band gap", "method": {"name": "HSE06, without phonons or spin–orbit coupling, but for the values that name the coupling", "program": "dft"}, "notes": ["HSE06's band edges were sought on its k-mesh, at points where the ground state's bands lie at or near their edges, and where its own levels pointed to a narrower gap. So a place that symmetry doesn't fix is usually taken from those bands, and is only rough.", "The change that spin–orbit coupling makes to the gap is from HSE06 made self-consistent with it.", "Coordinates of k are in the reciprocal axes of the conventional cell."], "values": {"band_gap_eV": 6.54, "gap_type": "indirect, but nearly direct", "valence_top_at": "near k = (0.06, 0.51, 0.33)", "conduction_bottom_at": "Γ", "least_direct_gap_eV": 6.56, "least_direct_gap_at": "Γ", "band_gap_with_spin_orbit_eV": 6.53, "gap_type_with_spin_orbit": "direct, or nearly so", "least_direct_gap_with_spin_orbit_eV": 6.53}, "structure": {"cell": {"a": 5.913, "c": 14.005}, "sites": [["Na", "6c", 0, 0, 0.332], ["Hf", "3a", 0, 0, 0], ["O", "18f", 0.0037, 0.2966, 0.0819], ["H", "18f", -0.0266, 0.7034, 0.8499]], "relaxed_in": "r²SCAN+rVV10", "starting_structure": "a measured one from the Crystallography Open Database"}, "ground_state": {"method": "r²SCAN+rVV10", "program": "dft", "energy_above_hull_meV_per_atom": 11, "band_gap_eV": 5.31, "band_gap_with_spin_orbit_eV": 5.31, "magnetic_order": "none"}, "notes_on_the_results": {"on_the_method": {"known_error": "In our tests on 19 crystals other than halides to which it gave over 6 eV, HSE06 missed the measured gap, mostly an edge of absorption, by 0.65 eV on average, and was usually too narrow."}}, "run_times": {"this_property": ["HSE06 single point with band energies, 2 runs (15 atoms): 10 s (50 k-points, bands at 4 k-points) and 12 s (3×3×3 k-mesh, bands at 1 k-point) on 16 vCPUs.", "HSE06+SOC single point with band energies (15 atoms, 3×3×3 k-mesh, bands at 1 k-point): 48 s on 16 vCPUs (AMD EPYC).", "Together these used 19 vCPU-minutes."]}}